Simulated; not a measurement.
{"formula": "InAl2Sb3", "space_group": "Cc", "property": "Raman spectrum", "method": {"name": "harmonic modes at Γ, from force constants by displacements in r²SCAN+rVV10, and Born charges and Raman tensors by perturbation theory in r²SCAN, with Placzek's formula for a powder's areas at 532 nm and 300 K, off resonance", "program": "The DFT code, with our own scripts for the modes, their symmetries and their areas", "known_error": "In our tests on 40 insulators, half of 110 measured Raman lines were met within 1.4%, and nine in ten within 7%; the line of largest area was the one that is measured strongest in 8 of 10 crystals (whose spectra we took from memory), and no efficiency was set against a measured one."}, "notes": ["Strongest means of largest area. Widths aren't calculated, and a narrow line may stand taller.", "Only a few kinds of bond are examined in naming a mode's motion, so it may also stretch others.", "Stability away from Γ wasn't calculated.", "The values leave out spin–orbit coupling.", "The remaining notes are on the crystal's structure and ground state.", "The gap in r²SCAN+rVV10 is typically 20 to 30% too narrow, by our tests.", "With spin–orbit coupling a gap in r²SCAN+rVV10 is usually too narrow, so it needn't be nearer the real one than the gap without."], "caution": "Some of these results are doubtful; see the notes after them.", "values": {"lines_allowed_by_symmetry": 33, "strongest_line_cm-1": 132, "strongest_line_percent_of_area": 21, "strongest_line_efficiency_1e-9_per_cm_per_sr": 1500, "total_efficiency_1e-9_per_cm_per_sr": 7200, "lines": [{"frequency_cm-1": 42, "symmetry": "A″", "area_percent_of_strongest": null, "kinetic_energy_and_motion": "Sb 59%, In 35%"}, {"frequency_cm-1": 43, "symmetry": "A′", "area_percent_of_strongest": null, "kinetic_energy_and_motion": "Sb 62%, In 31%"}, {"frequency_cm-1": 54, "symmetry": "A″", "area_percent_of_strongest": "<1", "kinetic_energy_and_motion": "Sb 60%, In 33%"}, {"frequency_cm-1": 59, "symmetry": "A′", "area_percent_of_strongest": 22, "kinetic_energy_and_motion": "Sb 67%, In 23%"}, {"frequency_cm-1": 67, "symmetry": "A′", "area_percent_of_strongest": 28, "kinetic_energy_and_motion": "Sb 68%, In 20%"}, {"frequency_cm-1": 72, "symmetry": "A″", "area_percent_of_strongest": 4, "kinetic_energy_and_motion": "Sb 72%"}, {"frequency_cm-1": 81, "symmetry": "A″", "area_percent_of_strongest": 6, "kinetic_energy_and_motion": "Sb 65%, In 23%"}, {"frequency_cm-1": 83, "symmetry": "A′", "area_percent_of_strongest": 11, "kinetic_energy_and_motion": "Sb 69%, In 18%"}, {"frequency_cm-1": 90, "symmetry": "A′", "area_percent_of_strongest": 5, "kinetic_energy_and_motion": "Sb 75%"}, {"frequency_cm-1": 92, "symmetry": "A″", "area_percent_of_strongest": 2, "kinetic_energy_and_motion": "Sb 76%"}, {"frequency_cm-1": 132, "symmetry": "A′", "area_percent_of_strongest": 100, "kinetic_energy_and_motion": "Sb 96%"}, {"frequency_cm-1": 134, "symmetry": "A″", "area_percent_of_strongest": 1, "kinetic_energy_and_motion": "Sb 99%"}, {"frequency_cm-1": 140, "symmetry": "A″", "area_percent_of_strongest": "<1", "kinetic_energy_and_motion": "Sb 97%"}, {"frequency_cm-1": 141, "symmetry": "A′", "area_percent_of_strongest": 3, "kinetic_energy_and_motion": "Sb 96%"}, {"frequency_cm-1": 147, "symmetry": "A″", "area_percent_of_strongest": "<1", "kinetic_energy_and_motion": "Sb 89%"}, {"frequency_cm-1": 169, "symmetry": "A′", "area_percent_of_strongest": 13, "kinetic_energy_and_motion": "In 55%, Sb 42%; stretches In–Sb"}, {"frequency_cm-1": 170, "symmetry": "A″", "area_percent_of_strongest": 12, "kinetic_energy_and_motion": "In 52%, Sb 45%; stretches In–Sb"}, {"frequency_cm-1": 173, "symmetry": "A′", "area_percent_of_strongest": 26, "kinetic_energy_and_motion": "Sb 50%, In 49%; stretches In–Sb"}, {"frequency_cm-1": 173, "symmetry": "A″", "area_percent_of_strongest": 7, "kinetic_energy_and_motion": "In 50%, Sb 48%; stretches In–Sb"}, {"frequency_cm-1": 176, "symmetry": "A″", "area_percent_of_strongest": 23, "kinetic_energy_and_motion": "Sb 51%, In 49%; stretches In–Sb"}, {"frequency_cm-1": 179, "symmetry": "A′", "area_percent_of_strongest": 40, "kinetic_energy_and_motion": "Sb 55%, In 45%; stretches In–Sb"}, {"frequency_cm-1": 290, "symmetry": "A″", "area_percent_of_strongest": 5, "kinetic_energy_and_motion": "Al 86%; stretches Al–Sb"}, {"frequency_cm-1": 293, "symmetry": "A′", "area_percent_of_strongest": 2, "kinetic_energy_and_motion": "Al 84%, Sb 16%; stretches Al–Sb"}, {"frequency_cm-1": 294, "symmetry": "A″", "area_percent_of_strongest": 1, "kinetic_energy_and_motion": "Al 89%; stretches Al–Sb"}, {"frequency_cm-1": 294, "symmetry": "A′", "area_percent_of_strongest": 6, "kinetic_energy_and_motion": "Al 89%; stretches Al–Sb"}, {"frequency_cm-1": 298, "symmetry": "A″", "area_percent_of_strongest": 2, "kinetic_energy_and_motion": "Al 89%; stretches Al–Sb"}, {"frequency_cm-1": 305, "symmetry": "A′", "area_percent_of_strongest": 15, "kinetic_energy_and_motion": "Al 88%; stretches Al–Sb"}, {"frequency_cm-1": 307, "symmetry": "A″", "area_percent_of_strongest": 2, "kinetic_energy_and_motion": "Al 88%; stretches Al–Sb"}, {"frequency_cm-1": 309, "symmetry": "A′", "area_percent_of_strongest": 2, "kinetic_energy_and_motion": "Al 89%; stretches Al–Sb"}, {"frequency_cm-1": 309, "symmetry": "A′", "area_percent_of_strongest": 44, "kinetic_energy_and_motion": "Al 85%, Sb 15%; stretches Al–Sb"}, {"frequency_cm-1": 311, "symmetry": "A″", "area_percent_of_strongest": 45, "kinetic_energy_and_motion": "Al 84%, Sb 16%; stretches Al–Sb"}, {"frequency_cm-1": 313, "symmetry": "A′", "area_percent_of_strongest": 39, "kinetic_energy_and_motion": "Al 82%, Sb 18%; stretches Al–Sb"}, {"frequency_cm-1": 320, "symmetry": "A″", "area_percent_of_strongest": 1, "kinetic_energy_and_motion": "Al 94%; stretches Al–Sb"}], "optical_modes_by_where_symmetry_allows_them": {"Raman and infrared": "16A′ + 17A″"}, "mean_electronic_permittivity": 11.3}, "structure": {"cell": {"a": 7.675, "b": 13.308, "c": 7.675, "beta": 109.31}, "sites": [["In", "4a", 0, 0.0856, 0], ["Al", "4a", 0.0003, 0.253, 0.5006], ["Al", "4a", 0.0006, 0.4171, 1.0001], ["Sb", "4a", 0.1111, 0.4177, 0.3686], ["Sb", "4a", 0.1311, 0.2583, 0.8701], ["Sb", "4a", 0.1344, 0.0909, 0.3869]], "relaxed_in": "r²SCAN+rVV10", "starting_structure": "a calculated one from the Alexandria database"}, "ground_state": {"method": "r²SCAN+rVV10", "program": "dft", "energy_above_hull_meV_per_atom": 1, "magnetic_order": "none"}, "notes_on_the_results": {"notes": ["Its lines under 50 cm⁻¹ aren't counted among the strongest, in the shares or in the efficiencies. They lie close to the laser's own line, and their areas go nearly as the inverse square of an unsure frequency. As calculated, and in percent of the strongest line above 50 cm⁻¹, those areas are under 1 at 42 and 1 at 43 cm⁻¹.", "In the vibration at 132 cm⁻¹, with the largest move of an atom taken as 0.1 Å, the first-order changes of length include +0.02 to +0.04 Å for Al–Sb (2.66 to 2.68 Å long, and changing most at 2.67) and −0.08 to −0.05 Å for In–Sb (2.80 to 2.82 Å long).", "For the three strongest lines above 50 cm⁻¹, the sites with at least 15% of the kinetic energy are: Sb3 (48%), Sb2 (24%) and Sb1 (23%) in the A′ line at 132 cm⁻¹; Al2 (44%) and Al1 (40%) in the A″ line at 311 cm⁻¹; Al2 (56%) and Al1 (29%) in the A′ line at 309 cm⁻¹. An element's sites are numbered in the structure's order.", "With a least direct gap of only 1.33 eV in r²SCAN+rVV10, the Raman strengths are rough, and in our test a gap of 1.2 eV gave ZnO the wrong strongest line. They grow fast as a gap narrows, so any error in the gap shows in them, and a laser of 2.33 eV that is near the real gap, or above it, gives other strengths, by resonance.", "Polar modes are given at their transverse frequencies, with only the Raman area that is scattered within about 15 cm⁻¹ of those. Their longitudinal and oblique waves scatter at other frequencies, up to 325 cm⁻¹, and are left out of the lines, the total and the shares."]}, "run_times": {"this_property": ["r²SCAN+rVV10 finite-difference Γ-point phonons with their ground state (12 atoms, 4×4×4 k-mesh): 2.7 min on 16 vCPUs (AMD EPYC).", "r²SCAN DFPT permittivity and Born charges with their ground state (12 atoms, 4×4×4 k-mesh, 6×6×6 k-mesh for the density and further k-points of its own for the field's response): 3.2 min on 16 vCPUs (AMD EPYC).", "r²SCAN DFPT Raman tensors and χ⁽²⁾ with their ground state (12 atoms, 3×3×3 k-mesh, 8×8×8 k-mesh for the density and further k-points of its own for the field's response): 35 min on 16 vCPUs (AMD EPYC).", "Together these used 11 vCPU-hours."]}}